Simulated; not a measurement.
{"formula": "Ag2CdGeTeSe3", "space_group": "Cm", "property": "surface energy and band edges", "of": {"face": "(1 1 -1)", "terminations": ["half a plane of Cd, with Se at 0.76 Å beneath it as cut", "half a plane of Cd, with Se at 0.80 Å and Ag at 1.27 Å beneath it as cut"]}, "method": {"name": "r²SCAN+rVV10 on a slab", "program": "dft"}, "notes": ["The cut leaves half of one plane on each side, and a face that ends in a whole plane can have very different values.", "The cut breaks 4.9 Ag–Se (2.61 to 2.64 Å), 3.7 Cd–Se (2.68 to 2.69 Å) and 1.2 Cd–Te (2.82 Å) bonds per nm², for the two new faces together.", "The slab's two sides differ, so its energy and stress are their means, and any pair of numbers is in the order of the terminations.", "The slab is bare and stoichiometric. A learned potential (PET-OMat) chose its cut and starting positions, from which r²SCAN+rVV10 relaxed it, with its middle held.", "The values leave out spin–orbit coupling.", "The remaining notes are on the crystal's structure and ground state.", "r²SCAN+rVV10 puts Cu's and Ag's filled d levels too high, so such a compound's gap is typically 0.6 to 1.1 eV too narrow, and can close."], "caution": "Some of these results are doubtful; see the notes after them.", "values": {"mean_surface_energy_J_per_m2": null, "ionisation_energy_eV": null, "electron_affinity_eV": null}, "structure": {"cell": {"a": 8.529, "b": 8.358, "c": 7.38, "beta": 124.12}, "sites": [["Ag", "4b", 0, 0.2287, 0], ["Cd", "2a", 0.4705, 0, 0.4801], ["Ge", "2a", 0.9653, 0, 0.4816], ["Te", "2a", 0.3313, 0, 0.7476], ["Se", "2a", 0.8499, 0, 0.7087], ["Se", "4b", 0.3644, 0.2721, 0.2451]], "relaxed_in": "r²SCAN+rVV10", "starting_structure": "a calculated one from the Open Quantum Materials Database", "slab": {"atoms": 48, "thickness_A": 16.0, "surface_cell": {"a": 7.4, "b": 11.39, "gamma": 104.4}}}, "ground_state": {"method": "r²SCAN+rVV10", "program": "dft", "energy_above_hull_meV_per_atom": 40, "magnetic_order": "none"}, "notes_on_the_results": {"notes": ["More than 3.5 Å below the face, neighbouring atoms move 0.7 Å against each other as the slab relaxes, so it may no longer be a piece of this crystal. So its figures are unreliable, and none is given as a value."], "on_the_method": {"known_error": "None applies, since it gives no value."}}, "run_times": {"this_property": ["The learned potential PET-OMat, first guess at the structure, which DFT may not use (8 atoms): 13 s on 4 vCPUs (AMD EPYC).", "The learned potential PET-OMat, screening and relaxations of candidate slabs, 4 runs (at most 128 atoms): from 48 s (1 face) to 3.6 min (14 faces) on 16 vCPUs, summing to 6.7 min.", "r²SCAN+rVV10 single point, 30 runs: from 21 s (32 atoms, 6 k-points, cell with vacuum) to 9.7 min (96 atoms, 25 k-points, cell with vacuum) on 16 vCPUs, summing to 77 min.", "r²SCAN+rVV10 single point, 2 runs (8 atoms, 150 k-points): 17 to 21 s each on 4 vCPUs (AMD EPYC).", "r²SCAN+rVV10 relaxation in a fixed cell, 7 runs (cell with vacuum): from 64 s (32 atoms, 8 k-points, 6 steps) to 3.7 min (64 atoms, 6 k-points, 9 steps) on 16 vCPUs (AMD EPYC), summing to 16 min.", "r²SCAN+rVV10 single point with band energies, 3 runs (cell with vacuum): from 3.5 min (48 atoms, 15 k-points, bands at 22 k-points) to 3.8 min (64 atoms, 12 k-points, bands at 17 k-points) on 16 vCPUs (AMD EPYC), summing to 11 min.", "r²SCAN+rVV10 single point with band energies, 2 runs (8 atoms, bands at 1 k-point): 16 s (75 k-points) and 19 s (100 k-points) on 4 vCPUs (AMD EPYC).", "HSE06 single point with band energies, 2 runs (8 atoms, 75 k-points): 38 s (bands at 1 k-point) and 47 s (bands at 5 k-points) on 16 vCPUs (AMD EPYC).", "HSE06 single point, 2 runs: 2.2 min (8 atoms, 75 k-points) and 24 min (32 atoms, 6 k-points, cell with vacuum) on 16 vCPUs.", "HSE06 single point, 2 runs (48 atoms, 6 k-points, cell with vacuum): 43 to 51 min each on 32 vCPUs (AMD EPYC).", "Together these used 87 vCPU-hours.", "These runs were for 7 cuts of its faces together."]}}